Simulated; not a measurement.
{"material": "YScO₃/YGa₀.₅Lu₀.₅O₃ on Na₀.₅Ag₀.₅SbO₃(001)", "family": "junctions of perovskite oxides", "design": {"substrate": "Na0.5Ag0.5SbO3", "face": "001", "first": "YScO3", "second": "YGa0.5Lu0.5O3"}, "junction": "YScO₃/YGa₀.₅Lu₀.₅O₃ on Na₀.₅Ag₀.₅SbO₃(001)", "structure": "perovskite", "substrate": "Na₀.₅Ag₀.₅SbO₃", "face": "(001)", "method": {"program": "dft", "version": "0.2.0 for most permittivities and relaxations of superlattices for the spin–orbit shift of a valence edge with Lu 4f", "settings": "PAW at 520 eV. Each layer is relaxed in r²SCAN as a strained bulk crystal. Its band edges are those of a dielectric-dependent hybrid, which is PBE0 with its share of exact exchange set once to the inverse of the layer's electronic permittivity in r²SCAN. r²SCAN adds the shifts from a finer k-mesh and from spin–orbit coupling. The potentials at the atoms of an r²SCAN superlattice line up the two layers, whose middles are held while the interfaces relax, and the barriers are the mean of its two interfaces'. Its mesh is 2×2×2 wherever r²SCAN's shifts on that are within 0.02 eV of those on the hybrids' usual mesh."}, "check_against_measurements": {"summary": "The barrier for holes was compared with five measured junctions (Schafranek et al., 2011; Treske et al., 2015; Baniecki et al., 2017; Kim et al., 2019; Hoffmann et al., 2026), which are too few for a verdict. Two of the five are photoemission values that their authors think 0.3 and 0.4 eV too small, and two more junctions were left out since laboratories disagree. Its mean error was 0.58 eV in a value, more than the measured values' mean size of 0.34 eV, and 0.43 eV in a change between two junctions, which beats predicting no change (0.73 eV) only through one of the five. Two barriers calculated as 1.1 eV were measured as 0.16 and 0.30 eV, and one calculated as −0.54 eV as 0.15 eV. HSE06, which hadn't been chosen beforehand, did better on the same five, with 0.37 eV in a value and 0.16 eV in a change. The barrier for electrons did worse than predicting no change, with a mean error of 1.2 eV on six junctions, whose values were derived from valence offsets and gaps, or from tunnelling fits that their authors call underestimates (Kim et al., 2017 and 2019; Cho et al., 2021). Alloys and the gaps are unchecked.", "properties": {"barrier for holes": {"bar": "missed, with too few cases, an error in a change of 0.43 eV, against a bar of 0.35 and 0.73 for predicting no change, and an error in a value of 0.58 eV, against a bar of 0.17", "least_change_taken_as_resolved": "0.75 eV"}}, "failed": {"barrier for electrons": "an error in a change of 0.83 eV, against a bar of 0.13 and 0.27 for predicting no change"}}, "warnings": "An alloy is one small ordered cell, the interfaces are undoped, and the atoms don't vibrate. Whether a layer could be grown, or would relax its strain, separate or take another structure, is untested. Each bulk layer keeps a centre of inversion, so a ferroelectric is calculated unpolarised. The superlattice's free planes can polarise. In five junctions with a titanate, barring their moves in the plane changed the r²SCAN line-up by up to 0.05 eV. Relaxed in the DFT code's r²SCAN, eleven alloys' lattice constants lay from 0.1% below to 0.8% above the interpolated ones, so an alloy's strains can be out by that much. Two B cations in equal amounts are in rock-salt order, whose gap may be far from a random alloy's. The layers share an AO plane at one interface and a BO₂ plane at the other, and the barriers are the mean of the two. Those planes leave no charge even where the cations' valences differ, so any electron gas is left out.", "definitions": "The barrier for electrons is the second layer's conduction edge less the first's, and that for holes is the first's valence edge less the second's. Of the four methods, the last is the result. The substrate only sets the lattice in the plane. Strain is positive under tension, against a lattice that in an alloy is interpolated linearly between calculated ones.", "barriers_from_the_first_layer_into_the_second_eV": {"r²SCAN": {"electrons": 0.392, "holes": -0.242}, "HSE06": {"electrons": 0.022, "holes": 0.006}, "dielectric-dependent hybrid": {"electrons": 0.049, "holes": 0.063}, "that hybrid with spin–orbit coupling": {"electrons": 0.05, "holes": 0.05}}, "calculated_alignment": "between straddling and staggered, as one barrier is under 0.1 eV", "layers": [{"material": "YScO₃", "is_an_ordered_model_of_an_alloy": false, "strains_along_the_cell_vectors_in_the_plane_percent": [-1.79, -1.79], "principal_strains_in_the_plane_percent": [-1.79, -1.79], "strain_along_the_growth_percent": 2.15, "mean_bonds_A": {"Sc–O": 2.088}, "mean_B_O_B_angles_degrees": {"in the plane": 140.4, "across the plane": 138.8}, "electronic_permittivity_r2scan": 4.34, "share_of_exact_exchange": 0.23, "orbitals_of_the_edges_r2scan": {"valence": {"O 2p": 0.965, "Y 4p": 0.006, "Y 4d": 0.025}, "conduction": {"O 2p": 0.058, "Sc 3d": 0.848, "Y 4d": 0.094}}, "gap_eV": {"r²SCAN": 5.047, "HSE06": 6.346, "dielectric-dependent hybrid": 6.894, "that hybrid with spin–orbit coupling": 6.891}, "structure_before_relaxing_A": {"symbols": ["O", "O", "O", "O", "O", "O", "O", "O", "O", "O", "O", "O", "Sc", "Sc", "Sc", "Sc", "Y", "Y", "Y", "Y"], "cell": [[5.474, 0.0, 0.0], [0.0, 5.474, 0.0], [0.0, 0.0, 7.969092]], "positions": [[1.23165, 1.50535, -0.199223], [3.96865, 1.23165, 0.199223], [1.50535, 4.24235, -0.199223], [4.24235, 3.96865, 0.199223], [0.273706, 0.0, 1.992273], [2.463294, 2.737, 1.992273], [1.23165, 1.50535, 4.183769], [3.96865, 1.23165, 3.785323], [1.50535, 4.24235, 4.183769], [4.24235, 3.96865, 3.785323], [-0.273706, 0.0, 5.976819], [3.010706, 2.737, 5.976819], [0.0, 0.0, 0.0], [2.737, 2.737, 0.0], [0.0, 0.0, 3.984546], [2.737, 2.737, 3.984546], [2.737, 0.0, 1.992273], [0.0, 2.737, 1.992273], [2.737, 0.0, 5.976819], [0.0, 2.737, 5.976819]]}, "structure_after_relaxing_A": {"symbols": ["O", "O", "O", "O", "O", "O", "O", "O", "O", "O", "O", "O", "Sc", "Sc", "Sc", "Sc", "Y", "Y", "Y", "Y"], "cell": [[5.474, 0.0, 0.0], [0.0, 5.474, 0.0], [0.0, 0.0, 8.052844]], "positions": [[1.07796, 1.658724, 7.489409], [3.81496, 1.078276, 0.563434], [1.65904, 4.395724, 7.489409], [4.39604, 3.815276, 0.563434], [0.699969, 0.28762, 2.013211], [2.037031, 3.02462, 2.013211], [1.07796, 1.658724, 4.589856], [3.81496, 1.078276, 3.462987], [1.65904, 4.395724, 4.589856], [4.39604, 3.815276, 3.462987], [4.774031, -0.28762, 6.039633], [3.436969, 2.44938, 6.039633], [0.0, 0.0, -0.0], [2.737, 2.737, -0.0], [0.0, -0.0, 4.026422], [2.737, 2.737, 4.026422], [2.849178, -0.305299, 2.013211], [-0.112178, 2.431701, 2.013211], [2.624822, 0.305299, 6.039633], [0.112178, 3.042299, 6.039633]]}}, {"material": "YGa₀.₅Lu₀.₅O₃", "is_an_ordered_model_of_an_alloy": true, "strains_along_the_cell_vectors_in_the_plane_percent": [-1.62, -1.62], "principal_strains_in_the_plane_percent": [-1.62, -1.62], "strain_along_the_growth_percent": 2.69, "mean_bonds_A": {"Ga–O": 2.003, "Lu–O": 2.178}, "warning": "The check against measurements took every spin–orbit shift from r²SCAN, so it doesn't test this layer's valence edge's, which is the hybrid's own.", "spin_orbit_shift_of_the_valence_edge": {"method": "the dielectric-dependent hybrid, in the DFT code's", "k_mesh": [2, 2, 2], "eV": 0.016}, "mean_B_O_B_angles_degrees": {"in the plane": 140.6, "across the plane": 138.6}, "electronic_permittivity_r2scan": 4.17, "share_of_exact_exchange": 0.24, "orbitals_of_the_edges_r2scan": {"valence": {"O 2p": 0.725, "Ga 3d": 0.011, "Lu 4f": 0.243, "Y 4d": 0.009}, "conduction": {"O 2s": 0.261, "O 2p": 0.062, "Ga 4s": 0.079, "Lu 5s": 0.006, "Lu 6s": 0.123, "Lu 5d": 0.032, "Y 4s": 0.013, "Y 5s": 0.294, "Y 4d": 0.129}}, "gap_eV": {"r²SCAN": 5.197, "HSE06": 6.374, "dielectric-dependent hybrid": 7.006, "that hybrid with spin–orbit coupling": 6.99}, "structure_before_relaxing_A": {"symbols": ["O", "O", "O", "O", "O", "O", "O", "O", "O", "O", "O", "O", "Ga", "Lu", "Lu", "Ga", "Y", "Y", "Y", "Y"], "cell": [[5.474, 0.0, 0.0], [0.0, 5.474, 0.0], [0.0, 0.0, 7.946373]], "positions": [[1.23165, 1.50535, -0.198651], [3.96865, 1.23165, 0.198651], [1.50535, 4.24235, -0.198651], [4.24235, 3.96865, 0.198651], [0.273711, 0.0, 1.986593], [2.463289, 2.737, 1.986593], [1.23165, 1.50535, 4.171838], [3.96865, 1.23165, 3.774535], [1.50535, 4.24235, 4.171838], [4.24235, 3.96865, 3.774535], [-0.273711, 0.0, 5.95978], [3.010711, 2.737, 5.95978], [0.0, 0.0, 0.0], [2.737, 2.737, 0.0], [0.0, 0.0, 3.973186], [2.737, 2.737, 3.973186], [2.737, 0.0, 1.986593], [0.0, 2.737, 1.986593], [2.737, 0.0, 5.95978], [0.0, 2.737, 5.95978]]}, "structure_after_relaxing_A": {"symbols": ["O", "O", "O", "O", "O", "O", "O", "O", "O", "O", "O", "O", "Ga", "Lu", "Lu", "Ga", "Y", "Y", "Y", "Y"], "cell": [[5.474, 0.0, 0.0], [0.0, 5.474, 0.0], [0.29349, 0.0, 8.080611]], "positions": [[1.267522, 1.602423, 7.549658], [3.935265, 1.03829, 0.591132], [1.832225, 4.43571, 7.489479], [4.499969, 3.871577, 0.530953], [0.781421, 0.282085, 1.942759], [2.102325, 3.019085, 2.097547], [1.34501, 1.69871, 4.631438], [3.857776, 1.134577, 3.509353], [1.909714, 4.339423, 4.571258], [4.42248, 3.77529, 3.449173], [4.98607, -0.282085, 6.137852], [3.665166, 2.454915, 5.983064], [-0.0, 0.0, 0.0], [2.737, 2.737, 0.0], [0.146745, 0.0, 4.040305], [2.883745, 2.737, 4.040305], [2.93163, -0.312166, 2.078474], [-0.047885, 2.424834, 1.961831], [2.83586, 0.312166, 6.002137], [0.341375, 3.049166, 6.11878]]}}], "superlattice": {"thicknesses_A": {"YGa₀.₅Lu₀.₅O₃": 22.2, "YScO₃": 26.2}, "atoms_held": [1, 3, 6, 8, 11, 14, 17, 20, 23, 26, 29, 31, 34, 36, 39, 42, 45, 48, 51, 53, 56, 59, 63, 66, 70, 73, 76, 79, 82, 85, 89, 92, 95, 98, 102, 105, 108, 111, 115, 118], "structure_before_relaxing_A": {"symbols": ["O", "O", "O", "O", "O", "O", "O", "O", "O", "O", "O", "O", "O", "O", "O", "O", "O", "O", "O", "O", "O", "O", "O", "O", "O", "O", "O", "O", "O", "O", "O", "O", "O", "Ga", "Ga", "Ga", "Lu", "Lu", "Lu", "Lu", "Lu", "Ga", "Ga", "Ga", "Y", "Y", "Y", "Y", "Y", "Y", "Y", "Y", "Y", "Y", "Y", "O", "O", "O", "O", "O", "O", "O", "O", "O", "O", "O", "O", "O", "O", "O", "O", "O", "O", "O", "O", "O", "O", "O", "O", "O", "O", "O", "O", "O", "O", "O", "O", "O", "O", "O", "O", "O", "O", "O", "Sc", "Sc", "Sc", "Sc", "Sc", "Sc", "Sc", "Sc", "Sc", "Sc", "Sc", "Sc", "Sc", "Y", "Y", "Y", "Y", "Y", "Y", "Y", "Y", "Y", "Y", "Y", "Y", "Y"], "cell": [[5.474, 0.0, 0.0], [0.0, 5.474, 0.0], [0.807097, 0.0, 48.393423]], "positions": [[1.781129, 1.602423, 47.86247], [1.267522, 1.602423, 7.549658], [1.561012, 1.602423, 15.630269], [4.228755, 1.03829, 8.671743], [4.522245, 1.03829, 16.752354], [2.345832, 4.43571, 47.802291], [1.832225, 4.43571, 7.489479], [2.125715, 4.43571, 15.57009], [4.793459, 3.871577, 8.611564], [5.086949, 3.871577, 16.692175], [0.781421, 0.282085, 1.942759], [1.074911, 0.282085, 10.02337], [1.368401, 0.282085, 18.103981], [2.102325, 3.019085, 2.097547], [2.395815, 3.019085, 10.178158], [2.689305, 3.019085, 18.258769], [1.34501, 1.69871, 4.631438], [1.6385, 1.69871, 12.712049], [1.93199, 1.69871, 20.79266], [3.857776, 1.134577, 3.509353], [4.151266, 1.134577, 11.589964], [4.444756, 1.134577, 19.670575], [1.909714, 4.339423, 4.571258], [2.203204, 4.339423, 12.651869], [2.496694, 4.339423, 20.73248], [4.42248, 3.77529, 3.449173], [4.71597, 3.77529, 11.529784], [5.00946, 3.77529, 19.610395], [4.98607, 5.191915, 6.137852], [5.27956, 5.191915, 14.218463], [3.665166, 2.454915, 5.983064], [3.958656, 2.454915, 14.063675], [4.252146, 2.454915, 22.144286], [-0.0, 0.0, 0.0], [0.29349, 0.0, 8.080611], [0.58698, 0.0, 16.161222], [3.03049, 2.737, 8.080611], [3.32398, 2.737, 16.161222], [0.146745, 0.0, 4.040305], [0.440235, 0.0, 12.120916], [0.733725, 0.0, 20.201527], [2.883745, 2.737, 4.040305], [3.177235, 2.737, 12.120916], [3.470725, 2.737, 20.201527], [2.93163, 5.161834, 2.078474], [3.22512, 5.161834, 10.159085], [3.51861, 5.161834, 18.239696], [5.426115, 2.424834, 1.961831], [0.245605, 2.424834, 10.042442], [0.539095, 2.424834, 18.123053], [2.83586, 0.312166, 6.002137], [3.12935, 0.312166, 14.082748], [0.341375, 3.049166, 6.11878], [0.634865, 3.049166, 14.199391], [0.928355, 3.049166, 22.280002], [1.885058, 1.658724, 23.671456], [1.885057, 1.658724, 31.7243], [1.885057, 1.658724, 39.777144], [4.622058, 1.078276, 24.798325], [4.622058, 1.078276, 32.851169], [4.622058, 1.078276, 40.904013], [3.81496, 1.078276, 0.563434], [2.466138, 4.395724, 23.671456], [2.466138, 4.395724, 31.7243], [2.466138, 4.395724, 39.777144], [5.203138, 3.815276, 24.798325], [5.203138, 3.815276, 32.851169], [5.203138, 3.815276, 40.904013], [4.39604, 3.815276, 0.563434], [1.507066, 0.28762, 26.248102], [1.507066, 0.28762, 34.300946], [1.507066, 0.28762, 42.35379], [2.844128, 3.02462, 26.248102], [2.844128, 3.02462, 34.300946], [2.844128, 3.02462, 42.35379], [1.885057, 1.658724, 28.824747], [1.885057, 1.658724, 36.877591], [1.885058, 1.658724, 44.930435], [4.622058, 1.078276, 27.697878], [4.622058, 1.078276, 35.750722], [4.622058, 1.078276, 43.803566], [2.466138, 4.395724, 28.824747], [2.466138, 4.395724, 36.877591], [2.466138, 4.395724, 44.930435], [5.203138, 3.815276, 27.697878], [5.203138, 3.815276, 35.750722], [5.203138, 3.815276, 43.803566], [5.581128, 5.18638, 22.22168], [5.581128, 5.18638, 30.274524], [5.581128, 5.18638, 38.327368], [5.581128, 5.18638, 46.380212], [4.244066, 2.44938, 30.274524], [4.244066, 2.44938, 38.327368], [4.244066, 2.44938, 46.380212], [0.807097, 0.0, 24.234891], [0.807097, 0.0, 32.287735], [0.807097, 0.0, 40.340579], [3.544098, 2.737, 24.234891], [3.544098, 2.737, 32.287735], [3.544098, 2.737, 40.340579], [2.737, 2.737, 0.0], [0.807097, 0.0, 28.261313], [0.807097, 0.0, 36.314157], [0.807097, 0.0, 44.367001], [3.544098, 2.737, 28.261313], [3.544098, 2.737, 36.314157], [3.544098, 2.737, 44.367001], [3.656275, 5.168701, 26.248102], [3.656275, 5.168701, 34.300946], [3.656275, 5.168701, 42.35379], [0.69492, 2.431701, 26.248102], [0.69492, 2.431701, 34.300946], [6.16892, 2.431701, 42.35379], [3.431919, 0.305299, 22.22168], [3.43192, 0.305299, 30.274524], [3.43192, 0.305299, 38.327368], [3.43192, 0.305299, 46.380212], [0.919275, 3.042299, 30.274524], [0.919275, 3.042299, 38.327368], [0.919275, 3.042299, 46.380212]]}, "structure_after_relaxing_A": {"symbols": ["O", "O", "O", "O", "O", "O", "O", "O", "O", "O", "O", "O", "O", "O", "O", "O", "O", "O", "O", "O", "O", "O", "O", "O", "O", "O", "O", "O", "O", "O", "O", "O", "O", "Ga", "Ga", "Ga", "Lu", "Lu", "Lu", "Lu", "Lu", "Ga", "Ga", "Ga", "Y", "Y", "Y", "Y", "Y", "Y", "Y", "Y", "Y", "Y", "Y", "O", "O", "O", "O", "O", "O", "O", "O", "O", "O", "O", "O", "O", "O", "O", "O", "O", "O", "O", "O", "O", "O", "O", "O", "O", "O", "O", "O", "O", "O", "O", "O", "O", "O", "O", "O", "O", "O", "O", "Sc", "Sc", "Sc", "Sc", "Sc", "Sc", "Sc", "Sc", "Sc", "Sc", "Sc", "Sc", "Sc", "Y", "Y", "Y", "Y", "Y", "Y", "Y", "Y", "Y", "Y", "Y", "Y", "Y"], "cell": [[5.474, 0.0, 0.0], [0.0, 5.474, 0.0], [0.807097, 0.0, 48.393423]], "positions": [[1.865453, 1.632248, 47.932451], [1.267522, 1.602423, 7.549658], [1.559791, 1.602753, 15.630385], [4.228755, 1.03829, 8.671743], [4.521377, 1.037408, 16.755823], [2.417563, 4.40548, 47.91183], [1.832225, 4.43571, 7.489479], [2.123803, 4.43376, 15.565334], [4.793459, 3.871577, 8.611564], [5.086095, 3.872048, 16.694637], [0.734935, 0.259897, 1.915907], [1.074911, 0.282085, 10.02337], [1.370909, 0.278274, 18.095043], [2.126062, 2.991008, 2.032085], [2.395815, 3.019085, 10.178158], [2.688636, 3.021731, 18.259301], [1.339571, 1.689953, 4.607654], [1.6385, 1.69871, 12.712049], [1.93082, 1.692952, 20.77998], [3.8385, 1.121006, 3.464478], [4.151266, 1.134577, 11.589964], [4.450333, 1.13738, 19.681829], [1.895801, 4.324056, 4.540921], [2.203204, 4.339423, 12.651869], [2.503002, 4.341112, 20.737536], [4.414835, 3.765878, 3.400809], [4.71597, 3.77529, 11.529784], [5.015355, 3.763656, 19.615227], [4.977619, 5.182738, 6.120353], [5.27956, 5.191915, 14.218463], [3.663899, 2.444595, 5.968306], [3.958656, 2.454915, 14.063675], [4.234531, 2.459677, 22.190749], [0.026638, 0.009055, -0.000532], [0.29349, 0.0, 8.080611], [0.586527, -0.001029, 16.158781], [3.03049, 2.737, 8.080611], [3.323107, 2.737759, 16.162934], [0.123167, -0.003788, 4.02006], [0.440235, 0.0, 12.120916], [0.741216, -0.009857, 20.18618], [2.885042, 2.726207, 4.005943], [3.177235, 2.737, 12.120916], [3.47398, 2.73992, 20.217055], [2.911173, 5.1508, 2.005529], [3.22512, 5.161834, 10.159085], [3.522485, 5.161286, 18.246264], [5.438743, 2.433649, 1.904214], [0.245605, 2.424834, 10.042442], [0.540619, 2.42168, 18.120447], [2.82188, 0.305092, 5.979997], [3.12935, 0.312166, 14.082748], [0.342706, 3.042022, 6.104998], [0.634865, 3.049166, 14.199391], [0.915353, 3.025028, 22.2502], [1.888872, 1.653067, 23.678678], [1.885057, 1.658724, 31.7243], [1.891696, 1.659762, 39.780722], [4.628408, 1.086156, 24.799538], [4.622058, 1.078276, 32.851169], [4.631992, 1.098352, 40.939203], [3.906185, 1.061644, 0.513356], [2.464996, 4.396652, 23.655692], [2.466138, 4.395724, 31.7243], [2.460146, 4.397317, 39.782708], [5.20836, 3.80942, 24.801876], [5.203138, 3.815276, 32.851169], [5.192954, 3.835636, 40.941263], [4.453518, 3.866378, 0.477622], [1.509343, 0.285642, 26.253523], [1.507066, 0.28762, 34.300946], [1.515037, 0.30819, 42.391097], [2.84493, 3.029137, 26.243184], [2.844128, 3.02462, 34.300946], [2.836662, 3.041369, 42.387895], [1.882951, 1.660629, 28.822225], [1.885057, 1.658724, 36.877591], [1.878871, 1.68421, 45.004122], [4.6213, 1.078476, 27.699242], [4.622058, 1.078276, 35.750722], [4.629008, 1.100981, 43.847053], [2.464393, 4.39519, 28.827064], [2.466138, 4.395724, 36.877591], [2.475337, 4.419752, 44.990895], [5.201442, 3.8169, 27.698323], [5.203138, 3.815276, 35.750722], [5.197406, 3.842214, 43.85737], [5.562815, 5.173046, 22.262341], [5.580627, 5.18696, 30.275685], [5.581128, 5.18638, 38.327368], [5.61804, 5.233331, 46.459868], [4.243195, 2.450112, 30.273844], [4.244066, 2.44938, 38.327368], [4.215853, 2.474313, 46.424284], [0.81028, -0.006531, 24.24873], [0.807097, 0.0, 32.287735], [0.811795, 0.010079, 40.362945], [3.548626, 2.743416, 24.221552], [3.544098, 2.737, 32.287735], [3.539928, 2.745944, 40.360533], [2.760073, 2.734304, 0.025796], [0.806346, -0.000842, 28.264398], [0.807097, 0.0, 36.314157], [0.820833, 0.02359, 44.421067], [3.542813, 2.738484, 28.259324], [3.544098, 2.737, 36.314157], [3.528273, 2.749683, 44.408388], [3.659037, 5.171193, 26.246016], [3.656275, 5.168701, 34.300946], [3.668997, 5.184526, 42.394329], [0.696619, 2.429505, 26.253774], [0.69492, 2.431701, 34.300946], [6.153982, 2.450143, 42.397572], [3.422399, 0.325985, 22.1905], [3.431651, 0.306158, 30.274671], [3.43192, 0.305299, 38.327368], [3.445654, 0.304739, 46.455402], [0.91907, 3.042437, 30.275447], [0.919275, 3.042299, 38.327368], [0.902941, 3.068654, 46.474816]]}}, "run_times": ["r²SCAN relaxation of a strained layer in the DFT code, 4 runs (20 atoms): 34 to 70 s each on 16 vCPUs (Intel Xeon).", "r²SCAN bands and permittivity of a strained layer in the DFT code, 2 runs (20 atoms): 64 to 180 s each on 16 vCPUs (Intel Xeon).", "r²SCAN, HSE06, dielectric-dependent hybrid and spin–orbit levels of a strained layer in the DFT code, 2 runs (20 atoms): 130 to 214 s each on 16 vCPUs (Intel Xeon).", "r²SCAN relaxation of the superlattice (120 atoms): 664 s on 16 vCPUs (Intel Xeon).", "r²SCAN levels of a strained layer in the DFT code, without and with spin–orbit coupling (20 atoms): 6 s on 32 vCPUs (AMD EPYC).", "dielectric-dependent hybrid levels of a strained layer in the DFT code, without and with spin–orbit coupling (20 atoms): 71 s on 32 vCPUs (Intel Xeon)."]}